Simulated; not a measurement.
{"formula": "LaH2", "space_group": "Fm-3m", "property": "relaxed structure and ground state", "method": {"name": "PBE", "program": "VASP 6.6.1", "in_general": "The crystal is relaxed with density functional theory in VASP, a plane-wave PAW code, using PBE, a GGA functional, with spin. DFT starts from a learned potential's guess (PET-MAD or PET-OMat) where that lies near the starting structure, and from the starting structure too where the guess goes far. A few collinear magnetic orders are tried wherever a moment survives, and the relaxation keeps the starting symmetry unless such an order lowers it. All this is at 0 K, for perfectly ordered crystals, without zero-point energy, spin–orbit coupling, a Hubbard U or long-range dispersion forces. VASP gives the energies, forces and stresses, and our own optimiser moves the atoms and the cell, with the stress corrected for the finite cutoff."}, "structure": {"cell": {"a": 5.659}, "sites": [["La", "4a", 0, 0, 0], ["H", "8c", 0.25, 0.25, 0.25]], "relaxed_in": "PBE", "starting_structure": "a measured one from the Crystallography Open Database", "before_relaxation": {"space_group": "Fm-3m", "cell": {"a": 5.658}, "sites": [["La", "4a", 0, 0, 0], ["H", "8c", 0.25, 0.25, 0.25]]}}, "values": {"volume_Å3_per_atom": 15.1, "density_g_per_cm3": 5.16, "formation_energy_eV_per_atom": -0.629, "band_gap_eV": 0.0, "magnetic_order": "none"}, "measured": ["Measured at an unlisted temperature: a = 5.658 Å (Zeitschrift für Physikalische Chemie (Frankfurt Am Main) 114, 45, 1979; COD 1538926). The relaxed volume is 0.1% larger."], "notes_on_the_results": {"notes": ["Relaxed LaH₂: space group Fm-3m, 3 atoms in the primitive cell, 15.10 Å³ per atom, 5.16 g/cm³", "Neighbours: La has 8 H at 2.45 Å and 12 La at 4.00 Å [LaH₈ cube]. H has 4 La at 2.45 Å.", "Formation energy: −0.629 eV per atom, from double hcp La (space group P6_3/mmc) and H₂ molecules.", "Magnetism: no moments. Weak ones appear on a coarse mesh of k-points, but not on the finest.", "Band gap (PBE): none, so it is a metal. The density of states at the Fermi level, averaged over about 0.1 eV, is 0.33 per eV per atom."]}, "run_times": {"this_calculation": ["VASP, PBE single point, 3 runs (3 atoms, light settings): from 7 s (8×8×8 k-mesh) to 15 s (8×8×8 k-mesh, spin-polarised) on 16 vCPUs (AMD EPYC), summing to 33 s.", "The learned potential PET-OMat, finite-difference Hessian to precondition DFT's relaxation, 3 runs (3 atoms): 9 to 12 s each on 4 vCPUs (AMD EPYC), summing to 31 s.", "VASP, PBE relaxation, 3 runs (3 atoms, spin-polarised, 2 steps): from 24 s (432 k-points) to 62 s (13×13×13 k-mesh) on 16 vCPUs, summing to 1.9 min.", "VASP, PBE single point with band energies (3 atoms, 1,024 k-points, bands at 96 k-points): 13 s on 16 vCPUs (AMD EPYC).", "Together these used 44 vCPU-minutes."]}}